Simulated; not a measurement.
{"formula": "Ni5Zn2GeB2", "space_group": "P4/mbm", "property": "Bader charges", "method": {"name": "r²SCAN, with Bader's analysis of the density", "program": "our DFT code", "known_error": "In our tests on over 100 crystals, our DFT code's and VASP's mean charges of an element differed by 0.01 e in the median, and by about 0.3 e at most, in perchlorates, where our DFT code's match a calculation with all the electrons."}, "notes": ["A Bader charge is not an oxidation state: in a salt it's usually smaller, and in an alloy it also counts how the atoms share the space.", "Our own script averages the atoms' charges, and gives any maximum of the density on a bond between two like atoms of a non-metal or metalloid to those atoms.", "Electrons between the atoms, as in an electride, count as an atom's unless the density has a maximum there."], "structure": {"cell": {"a": 8.598, "c": 2.828}, "sites": [["Ni", "2c", 0, 0.5, 0.5], ["Ni", "8j", 0.0697, 0.219, 0.5], ["Zn", "4g", 0.1759, 0.6759, 0], ["Ge", "2a", 0, 0, 0], ["B", "4g", 0.377, 0.877, 0]], "relaxed_in": "r²SCAN", "starting_structure": "a calculated one from the Alexandria database"}, "values": {"mean_charges_e": {"Ni": -0.11, "Zn": 0.56, "Ge": -0.04, "B": -0.28}, "mean_basin_volumes_Å3": {"Ni": 10.8, "Zn": 10.8, "Ge": 13.7, "B": 7.5}}, "ground_state": {"method": "r²SCAN", "program": "our DFT code", "energy_above_hull_meV_per_atom": 64, "magnetic_order": "none"}, "run_times": {"this_property": ["Our DFT code, r²SCAN single point with Bader charges (20 atoms, 384 k-points): 3.8 min on 4 vCPUs (Intel Xeon)."]}}